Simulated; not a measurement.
{"formula": "LuAuSi", "space_group": "P-6m2", "property": "electric field gradients and quadrupole couplings", "method": {"name": "r²SCAN", "program": "dft", "known_error": "These runs use's own PAW data, which differ from the ground state's."}, "notes": ["The gradients are for atoms at rest. Vzz is the tensor's principal value of largest size. A coupling is the size of eQVzz/h, for the isotope's tabulated quadrupole moment Q (Stone, IAEA, INDC(NDS)-0833, 2021). A site's number counts its element's sites in the structure's order.", "Spin–orbit coupling is left out, which can move the gradients at and beside Lu and Au. In our tests it moved some heavy elements' by next to nothing, and Bi's in Bi₂Se₃ by over half."], "caution": "Some of these results are doubtful; see the notes after them.", "values": {"sites": {"Lu1": {"Vzz_1e21_V_per_m2": 6.06, "asymmetry": 0.0, "isotope": "175Lu", "quadrupole_coupling_size_MHz": 511, "highest_NQR_line_MHz": 110}, "Lu2": {"Vzz_1e21_V_per_m2": -3.03, "asymmetry": 0.0, "isotope": "175Lu", "quadrupole_coupling_size_MHz": 256, "highest_NQR_line_MHz": 54.8}, "Au": {"Vzz_1e21_V_per_m2": 14.2, "asymmetry": 0.0, "Vzz_axis": "along c", "isotope": "197Au", "quadrupole_coupling_size_MHz": 188, "highest_NQR_line_MHz": 94.0}, "Si": {"Vzz_1e21_V_per_m2": 3.71, "asymmetry": 0.0}}}, "structure": {"cell": {"a": 4.282, "c": 7.175}, "sites": [["Lu", "1a", 0, 0, 0], ["Lu", "1b", 0, 0, 0.5], ["Au", "2h", "1/3", "2/3", 0.2181], ["Si", "2i", "2/3", "1/3", 0.2882]], "relaxed_in": "r²SCAN", "starting_structure": "a measured one from the Crystallography Open Database"}, "ground_state": {"method": "r²SCAN", "program": "dft", "energy_above_hull_meV_per_atom": 0, "magnetic_order": "none"}, "notes_on_the_results": {"notes": ["By Löwdin's projections in the DFT code, Au's d orbitals hold 9.48 electrons, and dxy + dx²−y² − (dxz + dyz)/2 − dz² is −0.08, with z along the axis of Vzz. These counts move charge from anions to cations, so they compare only between sites with like neighbours, and to about 0.03 electron. A positive imbalance makes Vzz more positive, but uneven p orbitals, which aren't counted, often outweigh it.", "The gradient at Au is less sure than the known error says. Those of linear gold(I) were 11 to 38% too small, and those of square-planar gold(III) up to 1.9 mm/s off, most of all where the measured one is near zero.", "At Lu1, Lu2 and Si, a coarser mesh of k-points may change the gradient by up to a quarter, or by 0.04 × 10²¹ V/m² where it is small."]}, "run_times": {"this_property": ["r²SCAN single point with electric field gradients (6 atoms, 4,332 k-points): 78 s on 4 vCPUs (Intel Xeon).", "r²SCAN single point with electric field gradients on a coarser k-mesh as a check (6 atoms, 2,025 k-points): 31 s on 4 vCPUs (Intel Xeon).", "r²SCAN single point (6 atoms, 1,008 k-points): 35 s on 4 vCPUs (AMD EPYC).", "Together these used 9.6 vCPU-minutes."]}}